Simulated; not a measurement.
{"step": "CH3NH* → CH3N* + H*", "face": "tetragonal WSi₂(112)", "about": "Part of a network of reactions for the thermal atomic layer deposition of WSi2 on itself. The slab was cut from the crystal at rev-vdW-DF2's lattice (a = 3.226, c = 7.858 Å), and is 8.4 Å thick, with its lowest 57% of atoms held and Si outermost. In rev-vdW-DF2 it had the lowest surface energy of 19 endings of 9 low-index faces that aren't polar, each in its smallest cell, at chemical potentials midway between those of the film's equilibria with its two neighbouring solids. In rev-vdW-DF2's tests of this slab with Cl, CO and an adatom, a finer k-mesh than the energies' moved an energy of adsorption by up to 0.005 eV (0.3%), a wider cell (where the site was the same) by 0.04 eV (2.4%), and more held layers by 0.09 eV (5.5%), where the percentages are of those energies' mean size. Its outer atoms shift off their symmetric places, in patterns that lie within 0.02 eV a cell of one another. The film is taken to be this form of the crystal, though it may grow in another, or be amorphous.", "method": "Plane-wave PAW DFT in our DFT code. rev-vdW-DF2 made the structures and vibrations, from starts that learned potentials proposed, and r²SCAN+rVV10, optB88-vdW and RPBE are single points on those structures. optB88-vdW is close kin to rev-vdW-DF2, so their agreement shows little, and RPBE has no dispersion, so it binds large fragments too weakly. A star marks what is adsorbed. Each fragment is alone in its cell on a clean face, where a film that grows is crowded and rough. Energies are electronic, with no zero-point energy unless they say so. The slab is W24Si60, with its lowest 48 atoms held, in a cell of 1.24 nm² by 25 Å, with a dipole correction. Its k-mesh is 2×2 shifted for structures and 3×3 for energies, which are extrapolated from a Gaussian smearing of 0.2 eV. Each energy had a search for lower electronic states. rev-vdW-DF2's also tested for a magnet, and the other methods have spin only where it found one. Wavenumbers are with the slab held still, so by the reduced mass the stretch of a bond to one of its atoms is too low, by up to about half where that atom is much the lighter. Reactants and products are each at their lowest found, and apart, from runs that aren't among those timed here. Atoms count as bonded within 1.22 times the sum of their covalent radii plus 0.1 Å, and hollows of different stacking aren't told apart.", "search": "The learned potential PET-MAD began 18 scans and 40 guesses with the bonds half made, and refined the lowest, which it also tried at 24 other places. Another learned potential climbed from 32 copies of the lowest tops. DFT tried 2 of the lowest paths, and a lower one may exist. Moves between sites and conformers are taken to be faster than the step. One calculator jumped between all these structures, which is the likely cause of any warning on its trajectory's energy.", "known_errors": ["Against 15 barriers of small molecules on Ru, Rh, Ir and NiAl, derived from measurements (three are those of functionals that match molecular beams, one of them RPBE), the mean absolute error was 0.41 eV (46% of the mean size) in rev-vdW-DF2, 0.50 (55%) in r²SCAN+rVV10, 0.35 (39%) in optB88-vdW and 0.16 (18%) in RPBE. On average rev-vdW-DF2 put the 7 from the gas 0.56 eV (77%) too low, the 5 splittings on the surface 0.29 eV (31%) too low and the 3 recombinations 0.28 eV (22%) too high. In rev-vdW-DF2, 29 differences between them of over 0.2 eV (0.87 on average) were 58% off, and 86% had the right sign. So rev-vdW-DF2 missed our pass mark (0.2 eV and 25%, with differences under 50% off and 85% right in sign). RPBE met it. Trends between faces are barely tested. No measured case had a halogen, a precursor or a large ligand, or was on Mo or a silicide.", "A random 162 steps were searched again on PET-MAD alone, about three times as hard and from another seed. In rev-vdW-DF2 its top was over 0.1 eV lower (about 14% of a typical barrier) in 24, and that much higher in 11. Only 10 of the lower ones were converged saddles that lead to the products, and those were at most 0.5 eV lower.", "As a test of the program alone, VASP made r²SCAN+rVV10 single points on the same structures for 1099 steps of smaller fragments without spin. Its barriers differed from our DFT code's by a mean 0.004 eV (0.6% of their mean size), and by at most 0.03."], "outcome": "The top is a saddle that was converged on DFT's forces, with a negative curvature along its mode. DFT relaxations from its two sides gave the structures before and after it. Those could stop at 0.05 eV/Å, so either may be a shelf and no true minimum.", "top_above_the_reactants_eV": {"rev-vdW-DF2": 1.6, "r²SCAN+rVV10": 1.64, "optB88-vdW": 1.67, "RPBE": 1.91, "range": "0.31 eV, 18% of their mean size (0.07 eV without RPBE)"}, "reaction_energy_eV": {"rev-vdW-DF2": -0.14, "r²SCAN+rVV10": -0.12, "optB88-vdW": -0.16, "RPBE": 0.19, "range": "0.35 eV, 230% of their mean size (0.04 eV without RPBE)", "signs": "differ, but only by RPBE's"}, "rates": {"about": "By transition-state theory, at kT/h over the highest in free energy of the top and the two sides, with no tunnelling, diffusion or count of equivalent paths. Where two fragments meet, a constant is per site, and is to be multiplied by both coverages. The adsorbate's atoms vibrate harmonically on a rigid slab, with imaginary modes and those under 50 cm⁻¹ raised to that, which understates the entropy of what is loosely bound.", "°C": [200, 300, 400], "forward": {"rev-vdW-DF2_zero_point_change_to_the_top_eV": -0.18, "rev-vdW-DF2_prefactor_over_the_top_at_300_°C_per_s": "6.4e+11", "log10_rate_constant_per_s": {"rev-vdW-DF2": [-3.3, -0.6, 1.2], "r²SCAN+rVV10": [-3.8, -1.0, 0.9], "optB88-vdW": [-4.0, -1.3, 0.7], "RPBE": [-6.6, -3.4, -1.1], "range": [3.3, 2.8, 2.3], "range_without_RPBE": [0.7, 0.7, 0.5]}}, "backward": {"rev-vdW-DF2_zero_point_change_to_the_top_eV": -0.09, "rev-vdW-DF2_prefactor_over_the_top_at_300_°C_per_s": "2.0e+13", "log10_rate_constant_per_s": {"rev-vdW-DF2": [-4.3, -1.2, 1.0], "r²SCAN+rVV10": [-4.6, -1.4, 0.8], "optB88-vdW": [-5.3, -2.0, 0.3], "RPBE": [-4.0, -1.0, 1.2], "range": [1.3, 1.0, 0.9], "range_without_RPBE": [1.0, 0.8, 0.7]}}}, "in_rev-vdW-DF2": {"apart": {"CH3NH*": "N to 1 Si", "CH3N*": "N to 2 Si and 1 W", "H*": "H to 1 Si"}, "along_the_path": {"before": {"eV_against_the_top_on_the_structures_mesh": -1.22, "parting_N5–H6_Å": 1.02, "bonded": "N to 1 Si and 1 W"}, "top": {"eV_against_the_top_on_the_structures_mesh": 0.0, "parting_N5–H6_Å": 1.55, "bonded": "N to 1 Si and 1 W; H to 1 Si"}, "after": {"eV_against_the_top_on_the_structures_mesh": -0.58, "parting_N5–H6_Å": 2.61, "bonded": "N to 1 Si and 1 W; H to 1 Si"}}, "at_the_top": {"bonds_to_the_slab_Å": {"N5–Si(s)": [1.71], "N5–W(s)": [2.25], "H6–Si(s)": [1.78]}, "own_bonds_Å": {"C1–H2": 1.1, "C1–H3": 1.1, "C1–H4": 1.1, "C1–N5": 1.46}, "bader_charge_e": -1.2, "bader_charges_e": {"C1": 0.35, "H2": 0.01, "H3": 0.01, "H4": 0.01, "N5": -1.51, "H6": -0.07}, "work_function_eV": {"clean": 4.63, "with_it": 4.32}, "d_band_centre_of_the_bonded_atoms_when_clean_eV": -0.31, "largest_move_of_a_slab_atom_Å": 0.77, "wavenumbers_cm-1": "1192i 99 157 182 311 365 540 738 1061 1088 1114 1162 1392 1427 1434 2898 2954 2970", "structure_Å": "C1 0.00 0.00 2.11; H2 -0.43 -0.71 2.83; H3 1.10 -0.01 2.22; H4 -0.35 1.02 2.36; N5 -0.36 -0.37 0.74; H6 -0.05 -1.84 0.35; W(s) 0.19 0.71 -1.16; Si(s) -1.85 -0.49 -0.09; Si(s) -0.68 -3.29 -0.47"}}, "doubts": ["Some of these results are doubtful; see the notes after them."], "notes_on_the_results": {"doubts": ["The top moves distant atoms of the slab by up to 0.5 Å, so its energy may include a change of the face itself."]}, "run_times": ["a search for a fragment's poses with the learned potential PET-MAD (90 atoms): 255 s on 16 vCPUs (Intel Xeon).", "a search for a step's saddles with the learned potential PET-MAD (90 atoms): 827 s on 16 vCPUs (AMD EPYC).", "rev-vdW-DF2 search for a saddle and its ends in our DFT code, with the learned potential PET-MAD choosing the steps (90 atoms): 2,610 s on 16 vCPUs (Intel Xeon).", "rev-vdW-DF2 relaxation of a slab in our DFT code (84 atoms): 26 s on 16 vCPUs (AMD EPYC).", "rev-vdW-DF2 single point on a slab in our DFT code, with a search for lower electronic states, 3 runs (84 to 90 atoms): 16 to 221 s each on 16 vCPUs (AMD EPYC).", "r²SCAN+rVV10 single point on a slab in our DFT code, with a search for lower electronic states, 2 runs (84 to 90 atoms): 82 to 160 s each on 16 vCPUs (AMD EPYC, Intel Xeon).", "optB88-vdW single point on a slab in our DFT code, with a search for lower electronic states, 2 runs (84 to 90 atoms): 29 to 36 s each on 16 vCPUs (AMD EPYC).", "RPBE single point on a slab in our DFT code, with a search for lower electronic states, 2 runs (84 to 90 atoms): 19 to 84 s each on 16 vCPUs (AMD EPYC, Intel Xeon).", "searches for saddles and their ends with a learned potential, and not DFT (90 atoms): 6 s on one shared H100.", "rev-vdW-DF2 force constants of an adsorbate by finite differences in our DFT code (90 atoms): 671 s on 16 vCPUs (AMD EPYC)."]}